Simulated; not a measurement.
{"formula": "ThVO4Cl", "space_group": "C2/m", "property": "spin–orbit splittings at the band edges", "method": {"name": "r²SCAN with spin–orbit coupling", "program": "dft", "known_error": "In our tests on 11 semiconductors with no atom heavier than tellurium, r²SCAN's split-off energies were typically 5% under the measured ones (in Carrier and Wei, arXiv:cond-mat/0403409), while its gaps are usually too narrow, and its spin splittings have had only one test against measurement (Sakano et al., arXiv:1205.3005)."}, "notes": ["The bands, and so the gap, were made self-consistent with spin–orbit coupling, with no atom moved.", "The crystal has an inversion, which with time reversal keeps every level twofold, so no band's spins are split.", "Coordinates of k are in the reciprocal axes of the conventional cell.", "The remaining notes are on the crystal's structure and ground state.", "In our tests on thirteen oxides of pentavalent V, the gap in r²SCAN was from 13% narrower than the measured one to 30% wider, and more often wider."], "values": {"r²SCAN_gap_without_the_coupling_eV": 3.08, "r²SCAN_gap_with_the_coupling_eV": 3.07, "valence_top_at": "Γ", "conduction_bottom_at": "zone-boundary point k = (0, 0, 0.5)", "valence_spin_splitting_meV": 0, "valence_spin_splitting_coefficient_α_eV_Å": 0, "conduction_spin_splitting_meV": 0, "conduction_spin_splitting_coefficient_α_eV_Å": 0}, "structure": {"cell": {"a": 10.284, "b": 7.24, "c": 6.82, "beta": 105.59}, "sites": [["Th", "4i", 0.2347, 0, 0.1298], ["V", "4i", 0.3629, 0, 0.7306], ["O", "4i", 0.286, 0, 0.4799], ["O", "4i", 0.4688, 0, 0.2276], ["O", "8j", 0.1907, 0.3181, 0.1423], ["Cl", "4i", 0.0171, 0, 0.7642]], "relaxed_in": "r²SCAN", "starting_structure": "a calculated one from the Alexandria database"}, "ground_state": {"method": "r²SCAN", "program": "dft", "energy_above_hull_meV_per_atom": 0, "magnetic_order": "none"}, "notes_on_the_results": {"notes": ["Without the coupling, the conduction edge at the zone-boundary point k = (0, 0, 0.5) has three levels within 241 meV. With it, the second pair of levels there lies 133 meV higher than the first, and the third 247 meV higher. The closest fit to one threefold level has a split-off energy of 53 meV. That doesn't count as a value, since they may be unrelated f levels of Th.", "Without the coupling, the valence edge isn't a threefold level that lies clear of the other bands, so it gets no split-off energy."]}, "run_times": {"this_property": ["r²SCAN+SOC single point with band energies (14 atoms, 48 k-points, with a search for the band edges over many further k-points): 19 s on 16 vCPUs (AMD EPYC)."]}}